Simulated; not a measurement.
{"step": "Ni(EtCp)2* → Ni(EtCp)* + (EtCp)*", "covered_by": "CH3*, 6 in the cell, or 3.9 a nm²", "abbreviations": {"EtCp": "ethylcyclopentadienyl, C7H9"}, "face": "NiSi(111)", "about": "Part of a network of reactions for the thermal atomic layer deposition of NiSi on itself. The slab was cut from the crystal at rev-vdW-DF2's lattice (a = 5.156, b = 3.364, c = 5.600 Å), and is 8.2 Å thick, with its lowest 57% of atoms held and Ni and Si outermost. In rev-vdW-DF2 it had the lowest surface energy, by only 1 to 3%, of 39 endings of 9 low-index faces that aren't polar, each in its smallest cell, at chemical potentials midway between those of the film's equilibria with its two neighbouring solids. In rev-vdW-DF2's tests of this slab with Cl, CO and an adatom, a finer k-mesh than the energies' moved an energy of adsorption by up to 0.01 eV (0.8%), a wider cell (where the site was the same) by 0.009 eV (0.7%), and more held layers by 0.03 eV (2.3%), where the percentages are of those energies' mean size.", "method": "Plane-wave PAW DFT in our DFT code. rev-vdW-DF2 made the structures and vibrations, from starts that learned potentials proposed, and r²SCAN+rVV10, optB88-vdW and RPBE are single points on those structures. optB88-vdW is close kin to rev-vdW-DF2, so their agreement shows little. RPBE has no dispersion, so it binds large fragments too weakly, to the slab and to each other. A star marks what is adsorbed. Energies are electronic, with no zero-point energy unless they say so. PET-MAD ran with D3 dispersion. The slab is Ni56Si64, with its lowest 68 atoms held, in a cell of 1.54 nm² by 30 Å, with a dipole correction. Its k-mesh is 2×2 shifted for structures and 3×3 shifted for energies, which are extrapolated from a Gaussian smearing of 0.2 eV. Each energy had a search for lower electronic states. rev-vdW-DF2's also tested for a magnet, and the other methods have spin only where it found one. In a bond or a structure the slab's atoms are marked (s) and the layer's (l), and z is from the slab's highest atom under the layer alone. Atoms count as bonded within 1.22 times the sum of their covalent radii plus 0.1 Å, and hollows of different stacking aren't told apart. Wavenumbers are with the slab held still, so by the reduced mass the stretch of a bond to one of its atoms is too low, by up to about half where that atom is much the lighter. The layer is held still too, so the stretch of a heavy atom's bond to one of its light atoms can be several times too low. The layer's copies are spectators, and whatever the equation names is added to them. Every structure has that same count, which stay whole on the slab but are arranged anew, and its energy is taken against the layer alone, as its own search arranged it, which needn't be the lowest way. What is added can squeeze the spectators into the rest of a small cell, which can cost more than on a wide face at this coverage. Only a metal atom that is added, bare or in a complex, may bond to spectators, and not if one of its ligands is their like. Any other bond to one counts as another species, and so as another step. Whether such a layer would form, or last at a process's temperature, isn't tested here. Each reactant and product is at its lowest found, in a cell of its own with the whole layer. But Ni(EtCp)2* was sought by landing the free molecule, so a lower form may lie behind a barrier. A path may pass through such a form, and the values still count from the given one.", "the_layer_alone_in_rev-vdW-DF2": {"copies_by_their_bonds": {"C to 1 Si": 6}}, "search": "The learned potential PET-MAD began 32 scans, tried tops in 128 further arrangements of the spectators, and refined the lowest. DFT tried 2 of its lowest paths, and a lower one may exist. Moves between sites, of the spectators too, are taken to be faster than the step.", "known_errors": ["Against 15 barriers of small molecules on Ru, Rh, Ir and NiAl, derived from measurements (three are those of functionals that match molecular beams, one of them RPBE), the mean absolute error was 0.41 eV (46% of the mean size) in rev-vdW-DF2, 0.50 (55%) in r²SCAN+rVV10, 0.35 (39%) in optB88-vdW and 0.16 (18%) in RPBE. On average rev-vdW-DF2 put the 7 from the gas 0.56 eV (77%) too low, the 5 splittings on the surface 0.29 eV (31%) too low and the 3 recombinations 0.28 eV (22%) too high. In rev-vdW-DF2, 29 differences between them of over 0.2 eV (0.87 on average) were 58% off, and 86% had the right sign. So rev-vdW-DF2 missed our pass mark (0.2 eV and 25%, with differences under 50% off and 85% right in sign). RPBE met it. Trends between faces are barely tested. No measured case had a halogen, a precursor or a large ligand, or was on Mo or a silicide.", "In all 26 whole reactions that were checked against tabulated enthalpies (of metal halides, carbonyls and RuO₄), all four methods put the way from the gaseous precursor to the film too far uphill, by a mean 1.6 to 1.9 eV a molecule (47% to 57% of the mean size). Their spread doesn't show this error, and how it's shared among the steps is unknown.", "That check is of clean faces. Among spectators only two values were checked, water's binding among O on Ru and CO's barrier to burning among O on Rh (with 0.44 of a layer, against the measured 0.5), and the mean absolute error was 0.18 eV (20% of the mean size) in rev-vdW-DF2, 0.33 (37%) in r²SCAN+rVV10, 0.18 (21%) in optB88-vdW and 0.27 (30%) in RPBE. These are too few for a pass.", "A lower arrangement may exist. A fragment that is no step's reactant has seldom had such a start.", "Of 161 random states and tops on covered faces, a search twice as long from another seed found one lower by over 0.1 eV for 29 (18%), by 1.12 eV at most, and only a higher one for 25. It found one for 1 of the 2 that had none.", "In 14 random cases with no spin in the narrower cells, VASP's r²SCAN+rVV10 gave the saddles' heights over their two ends within 0.008 eV of this program's on average (1.0% of their mean size), and 0.04 eV at worst."], "outcome": "The top is a saddle that was converged on DFT's forces, with a negative curvature along its mode. DFT relaxations from its two sides gave the structures before and after it. Those could stop at 0.05 eV/Å, so either may be a shelf and no true minimum. It's the highest point of a path of several stages, not all of which DFT followed.", "top_above_the_reactants_eV": {"covered": {"r²SCAN+rVV10": 1.0, "optB88-vdW": 1.2, "RPBE": 1.65}}, "top_above_the_free_molecule_eV": {"covered": {"r²SCAN+rVV10": -0.36, "optB88-vdW": -0.51, "RPBE": 2.0, "signs": "differ, but only by RPBE's"}}, "rates": {"about": "By transition-state theory, at kT/h over the highest in free energy of the top and the two sides, with no tunnelling, diffusion or count of equivalent paths. Where two fragments meet, a constant is per site, and is to be multiplied by both coverages. The adsorbate's atoms vibrate harmonically on a rigid slab, with imaginary modes and those under 50 cm⁻¹ raised to that, which understates the entropy of what is loosely bound. They leave out the layer's own vibrations and the entropy of its arrangements. The products apart have no energy here, so no rise to them is counted.", "°C": [200, 300, 400], "forward": {"rev-vdW-DF2_zero_point_change_to_the_top_eV": -0.06, "rev-vdW-DF2_prefactor_over_the_top_at_300_°C_per_s": "4.2e+12", "log10_rate_constant_per_s": {"rev-vdW-DF2": [0.1, 2.3, 3.9], "r²SCAN+rVV10": [2.6, 4.4, 5.6], "optB88-vdW": [0.4, 2.6, 4.1], "RPBE": [-4.3, -1.3, 0.8], "range": [6.9, 5.7, 4.8], "range_without_RPBE": [2.5, 2.1, 1.7]}}, "from_the_gas": {"about": "Of an ideal gas that is trapped at every collision, and then either leaves or takes this step, on 15 sites a nm². It assumes a free way to where the path begins, which may be a ready hole in the layer, so the real chance may be orders of magnitude lower.", "collisions_per_site_and_s_at_10_Pa": [5200.0, 4700.0, 4300.0], "log10_chance_per_collision_if_the_way_in_is_free": {"rev-vdW-DF2": [-4.4, -5.0, -5.3], "r²SCAN+rVV10": [-4.2, -4.8, -5.2], "optB88-vdW": [-2.6, -3.5, -4.0], "RPBE": [-29.3, -25.5, -22.8], "range": [26.7, 22.0, 18.8], "range_without_RPBE": [1.8, 1.5, 1.3]}}}, "in_rev-vdW-DF2": {"apart": {"Ni(EtCp)2*": "C to 1 Si (×2)"}, "along_the_path": {"before": {"eV_against_the_top_on_the_structures_mesh": -0.36, "parting_Ni1–C28_Å": 2.1, "bonded": "C to 1 Si (×3)"}, "top": {"eV_against_the_top_on_the_structures_mesh": 0.0, "parting_Ni1–C28_Å": 2.27, "bonded": "C to 1 Si (×3)"}, "after": {"eV_against_the_top_on_the_structures_mesh": -1.9, "parting_Ni1–C28_Å": 3.73, "bonded": "Ni to 2 Ni and 2 Si; C to 1 Si (×3)"}}, "at_the_top": {"bonds_to_the_slab_Å": {"C28–Si(s)": [1.97], "C30–Si(s)": [1.93], "C32–Si(s)": [1.96]}, "own_bonds_Å": {"C2–C6": 1.54, "Ni1–C9": 2.2, "C6–C9": 1.5, "Ni1–C10": 2.1, "C9–C10": 1.43, "Ni1–C12": 2.1, "C10–C12": 1.44, "Ni1–C14": 2.16, "C12–C14": 1.42, "Ni1–C16": 2.22, "C9–C16": 1.42, "C14–C16": 1.43, "C18–C22": 1.52, "C22–C25": 1.49, "C25–C26": 1.35, "Ni1–C28": 2.27, "C26–C28": 1.49, "Ni1–H29": 1.65, "C28–H29": 1.16, "C28–C30": 1.55, "C25–C32": 1.5, "C30–C32": 1.56}, "bader_charge_e": -1.56, "bader_charges_e": {"Ni1": 0.51, "C2": 0.04, "C6": 0.07, "C9": -0.08, "C10": -0.14, "C12": -0.11, "C14": -0.11, "C16": -0.1, "C18": 0.03, "C22": 0.05, "C25": -0.04, "C26": -0.06, "C28": -0.61, "C30": -0.59, "C32": -0.57}, "work_function_eV": {"the_layer_alone": 4.24, "with_it": 3.89}, "moment_of_the_cell_μB": 1.26, "wavenumbers_cm-1": "34i 41 51 59 75 79 83 90 121 127 132 177 186 199 211 213 225 271 288 312 342 369 397 462 465 559 591 610 618 644 651 719 747 755 767 771 775 808 820 824 849 851 893 900 923 965 975 988 1001 1025 1032 1037 1042 1050 1051 1059 1078 1119 1147 1203 1209 1213 1240 1248 1251 1298 1323 1340 1348 1360 1361 1387 1405 1430 1444 1444 1451 1454 1468 1493 1582 2272 2846 2879 2900 2915 2940 2945 2947 2977 2998 3010 3013 3014 3102 3121 3138 3143 3157", "to_the_nearest_spectators_Å": ["H11–H(l) 1.96", "H27–H(l) 2.22", "H33–H(l) 2.22"]}}, "notes": ["The clean face's top is no saddle.", "In RPBE the reactant lies above the free molecule at this structure, so barriers and rates from that state mean little there."], "doubts": ["The barrier to getting through the layer from the gas has no estimate here, and may be what limits this step."], "run_times": ["a search for a fragment's layers with the learned potential PET-MAD (200 atoms): 7,613 s on 16 vCPUs (AMD EPYC).", "anneals by molecular dynamics, and relaxations with a learned potential, and not DFT (144 atoms): 77 s on one shared H100.", "relaxations with a learned potential, and not DFT (144 atoms): 1 s on one shared H100.", "rev-vdW-DF2 relaxation of a slab in our DFT code, 4 runs (144 atoms): 240 to 628 s each on 16 vCPUs (AMD EPYC, Intel Xeon).", "rev-vdW-DF2 single point on a slab in our DFT code, with a search for lower electronic states, 3 runs (144 atoms): 154 to 675 s each on 16 vCPUs (AMD EPYC, Intel Xeon).", "a search for a fragment's poses with the learned potential PET-MAD (153 atoms): 2,976 s on 16 vCPUs (AMD EPYC).", "a search for a step's saddles with the learned potential PET-MAD, 2 runs (153 to 177 atoms): 5,353 to 6,900 s each on 16 vCPUs (AMD EPYC, Intel Xeon).", "a search for a fragment's poses among spectators with the learned potential PET-MAD (177 atoms): 868 s on 16 vCPUs (AMD EPYC).", "rev-vdW-DF2 search for a saddle and its ends in our DFT code, with the learned potential PET-MAD choosing the steps (177 atoms): 6,473 s on 16 vCPUs (Intel Xeon).", "r²SCAN+rVV10 single point on a slab in our DFT code, with a search for lower electronic states (144 atoms): 481 s on 16 vCPUs (Intel Xeon).", "optB88-vdW single point on a slab in our DFT code, with a search for lower electronic states (144 atoms): 101 s on 16 vCPUs (AMD EPYC).", "RPBE single point on a slab in our DFT code, with a search for lower electronic states (144 atoms): 178 s on 16 vCPUs (Intel Xeon).", "rev-vdW-DF2 single point on a slab in our DFT code, with a search for lower electronic states (177 atoms): 319 s on 32 vCPUs (AMD EPYC).", "r²SCAN+rVV10 single point on a slab in our DFT code, with a search for lower electronic states (177 atoms): 747 s on 32 vCPUs (Intel Xeon).", "optB88-vdW single point on a slab in our DFT code, with a search for lower electronic states (177 atoms): 343 s on 32 vCPUs (Intel Xeon).", "RPBE single point on a slab in our DFT code, with a search for lower electronic states (177 atoms): 245 s on 32 vCPUs (AMD EPYC).", "rev-vdW-DF2 force constants of an adsorbate by finite differences in our DFT code, 6 runs (177 atoms): 1,538 to 4,195 s each on 16 vCPUs (AMD EPYC, Intel Xeon)."]}